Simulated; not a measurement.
{"formula": "Cu(BF4)F", "space_group": "C2/c", "property": "infrared spectrum", "method": {"name": "r²SCAN, from the harmonic vibrations at Γ and the Born charges, with those charges from Berry phases, and with the electronic permittivity in HSE06", "program": "dft", "known_error": "In our tests of r²SCAN on 200 measured infrared and Raman lines of 41 crystals, half of the frequencies were within 1.6% and nine in ten within 7%, soft ones worst, but no intensity was compared with a measurement; none of those tests was on a magnet."}, "notes": ["In our tests HSE06's electronic permittivity was 5% below the measured one in MnO, and 7 to 25% below PBEsol+U's in four oxides.", "By symmetry, the optical modes are 8Ag + 10Bg, seen in Raman spectra alone; and 10Au + 11Bu, seen in infrared spectra alone.", "Only a few kinds of bond are examined in naming a mode's motion, so it may also stretch others.", "The lines are at their harmonic, transverse frequencies. Stability away from Γ wasn't calculated. Intensities are areas, averaged over directions and for a mole of the formula as it's written. A relative one has the largest as 100, and is null where symmetry forbids the line. Brackets give the direction of the field that is absorbed. Only the main shares of the kinetic energy are given.", "The remaining notes are on the crystal's structure and ground state.", "r²SCAN can choose the wrong magnetic order, or give one to a crystal that really has none."], "caution": "Some of these results are doubtful; see the notes after them.", "values": {"infrared_active_lines": 21, "strongest_line_cm-1": 1080, "its_intensity_km_per_mol": 786, "total_intensity_km_per_mol": 2769, "highest_polar_longitudinal_frequency_cm-1": 1190, "lines": [{"frequency_cm-1": 34, "symmetry": "Bg", "relative_intensity": null, "raman_active": true, "kinetic_energy": "F 96%", "motion": "turns BF₄ groups"}, {"frequency_cm-1": 71, "symmetry": "Bu (⊥ b)", "relative_intensity": 0, "raman_active": false, "kinetic_energy": "F 93%", "motion": "turns BF₄ groups"}, {"frequency_cm-1": 76, "symmetry": "Ag", "relative_intensity": null, "raman_active": true, "kinetic_energy": "F 94%", "motion": "shifts BF₄ groups"}, {"frequency_cm-1": 76, "symmetry": "Bg", "relative_intensity": null, "raman_active": true, "kinetic_energy": "F 95%"}, {"frequency_cm-1": 81, "symmetry": "Au (∥ b)", "relative_intensity": 0, "raman_active": false, "kinetic_energy": "F 80%, Cu 20%", "motion": "turns BF₄ groups"}, {"frequency_cm-1": 116, "symmetry": "Bg", "relative_intensity": null, "raman_active": true, "kinetic_energy": "F 96%"}, {"frequency_cm-1": 125, "symmetry": "Bu (⊥ b)", "relative_intensity": 0, "raman_active": false, "kinetic_energy": "Cu 57%, F 43%"}, {"frequency_cm-1": 141, "symmetry": "Bu (⊥ b)", "relative_intensity": 2, "raman_active": false, "kinetic_energy": "F 61%, Cu 35%"}, {"frequency_cm-1": 149, "symmetry": "Au (∥ b)", "relative_intensity": 3, "raman_active": false, "kinetic_energy": "Cu 78%, F 22%"}, {"frequency_cm-1": 160, "symmetry": "Bu (⊥ b)", "relative_intensity": 8, "raman_active": false, "kinetic_energy": "F 52%, Cu 43%"}, {"frequency_cm-1": 163, "symmetry": "Bg", "relative_intensity": null, "raman_active": true, "kinetic_energy": "F 96%"}, {"frequency_cm-1": 173, "symmetry": "Bg", "relative_intensity": null, "raman_active": true, "kinetic_energy": "F 93%", "motion": "turns BF₄ groups"}, {"frequency_cm-1": 177, "symmetry": "Ag", "relative_intensity": null, "raman_active": true, "kinetic_energy": "F 96%", "motion": "turns BF₄ groups"}, {"frequency_cm-1": 205, "symmetry": "Au (∥ b)", "relative_intensity": 0, "raman_active": false, "kinetic_energy": "F 65%, Cu 32%"}, {"frequency_cm-1": 210, "symmetry": "Bu (⊥ b)", "relative_intensity": 6, "raman_active": false, "kinetic_energy": "F 82%, Cu 18%"}, {"frequency_cm-1": 239, "symmetry": "Bu (⊥ b)", "relative_intensity": 3, "raman_active": false, "kinetic_energy": "F 57%, Cu 42%", "motion": "stretches Cu–F"}, {"frequency_cm-1": 248, "symmetry": "Au (∥ b)", "relative_intensity": 9, "raman_active": false, "kinetic_energy": "Cu 68%, F 31%"}, {"frequency_cm-1": 285, "symmetry": "Ag", "relative_intensity": null, "raman_active": true, "kinetic_energy": "F 100%"}, {"frequency_cm-1": 343, "symmetry": "Ag", "relative_intensity": null, "raman_active": true, "kinetic_energy": "F 100%", "motion": "bends BF₄ groups"}, {"frequency_cm-1": 347, "symmetry": "Au (∥ b)", "relative_intensity": 0, "raman_active": false, "kinetic_energy": "F 100%", "motion": "bends BF₄ groups"}, {"frequency_cm-1": 373, "symmetry": "Ag", "relative_intensity": null, "raman_active": true, "kinetic_energy": "F 100%", "motion": "bends BF₄ groups"}, {"frequency_cm-1": 400, "symmetry": "Au (∥ b)", "relative_intensity": 5, "raman_active": false, "kinetic_energy": "F 91%", "motion": "bends BF₄ groups"}, {"frequency_cm-1": 445, "symmetry": "Au (∥ b)", "relative_intensity": 2, "raman_active": false, "kinetic_energy": "Cu 54%, F 46%", "motion": "stretches Cu–F"}, {"frequency_cm-1": 508, "symmetry": "Bu (⊥ b)", "relative_intensity": 0, "raman_active": false, "kinetic_energy": "F 89%", "motion": "bends BF₄ groups"}, {"frequency_cm-1": 512, "symmetry": "Bg", "relative_intensity": null, "raman_active": true, "kinetic_energy": "F 92%", "motion": "bends BF₄ groups"}, {"frequency_cm-1": 516, "symmetry": "Au (∥ b)", "relative_intensity": 0, "raman_active": false, "kinetic_energy": "F 91%", "motion": "bends BF₄ groups"}, {"frequency_cm-1": 517, "symmetry": "Ag", "relative_intensity": null, "raman_active": true, "kinetic_energy": "F 94%", "motion": "bends BF₄ groups"}, {"frequency_cm-1": 519, "symmetry": "Bg", "relative_intensity": null, "raman_active": true, "kinetic_energy": "F 98%", "motion": "bends BF₄ groups"}, {"frequency_cm-1": 546, "symmetry": "Bu (⊥ b)", "relative_intensity": 1, "raman_active": false, "kinetic_energy": "F 93%", "motion": "bends BF₄ groups"}, {"frequency_cm-1": 580, "symmetry": "Bg", "relative_intensity": null, "raman_active": true, "kinetic_energy": "F 96%", "motion": "stretches Cu–F"}, {"frequency_cm-1": 606, "symmetry": "Bu (⊥ b)", "relative_intensity": 34, "raman_active": false, "kinetic_energy": "F 77%, Cu 23%", "motion": "stretches Cu–F"}, {"frequency_cm-1": 779, "symmetry": "Au (∥ b)", "relative_intensity": 3, "raman_active": false, "kinetic_energy": "F 99%", "motion": "stretches B–F symmetrically"}, {"frequency_cm-1": 783, "symmetry": "Ag", "relative_intensity": null, "raman_active": true, "kinetic_energy": "F 99%", "motion": "stretches B–F symmetrically"}, {"frequency_cm-1": 968, "symmetry": "Bg", "relative_intensity": null, "raman_active": true, "kinetic_energy": "B 82%, F 18%", "motion": "stretches B–F antisymmetrically"}, {"frequency_cm-1": 971, "symmetry": "Bu (⊥ b)", "relative_intensity": 76, "raman_active": false, "kinetic_energy": "B 81%, F 19%", "motion": "stretches B–F antisymmetrically"}, {"frequency_cm-1": 1008, "symmetry": "Ag", "relative_intensity": null, "raman_active": true, "kinetic_energy": "B 82%, F 18%", "motion": "stretches B–F antisymmetrically"}, {"frequency_cm-1": 1038, "symmetry": "Au (∥ b)", "relative_intensity": 98, "raman_active": false, "kinetic_energy": "B 80%, F 20%", "motion": "stretches B–F antisymmetrically"}, {"frequency_cm-1": 1080, "symmetry": "Bu (⊥ b)", "relative_intensity": 100, "raman_active": false, "kinetic_energy": "B 79%, F 21%", "motion": "stretches B–F antisymmetrically"}, {"frequency_cm-1": 1123, "symmetry": "Bg", "relative_intensity": null, "raman_active": true, "kinetic_energy": "B 80%, F 20%", "motion": "stretches B–F antisymmetrically"}]}, "structure": {"cell": {"a": 6.926, "b": 7.978, "c": 6.825, "beta": 114.98}, "sites": [["Cu", "4a", 0, 0, 0], ["B", "4e", 0, 0.3346, 0.25], ["F", "4e", 0, 0.9131, 0.25], ["F", "8f", 0.0899, 0.2307, 0.1419], ["F", "8f", 0.1593, 0.4329, 0.4001]], "relaxed_in": "r²SCAN", "starting_structure": "a calculated one from the Alexandria database"}, "ground_state": {"method": "r²SCAN", "program": "dft", "energy_above_hull_meV_per_atom": 0, "magnetic_order": "antiferromagnetic"}, "notes_on_the_results": {"notes": ["The second strongest line, at 1038 cm⁻¹, is 98% as strong as the strongest, so a small error could make them change places.", "The Born charges, as means over directions and each element's atoms, are 2.17 for Cu, 2.47 for B and −0.93 for F. A line's dipole needn't follow from the mean Born charges, since their principal values run from 1.81 to 2.63 for Cu and from −1.81 to −0.50 for F.", "The remaining notes are on the crystal's structure and ground state.", "Learned potentials relaxed some other structures of this formula and put them higher, and DFT didn't calculate them, so one may still be lower.", "Without a U, the gap in r²SCAN of a compound with moments on an open d shell can be several times too narrow."]}, "run_times": {"this_property": ["r²SCAN finite-difference Γ-point phonons with their ground state (14 atoms, 100 k-points, spin-polarised): 4.1 min on 16 vCPUs (AMD EPYC).", "r²SCAN single point with Berry-phase polarisation, 24 runs (14 atoms, 180 k-points, spin-polarised): 15 to 29 s each on 16 vCPUs (AMD EPYC), summing to 9.6 min.", "HSE06 single point (14 atoms, 30 k-points, spin-polarised): 21 s on 16 vCPUs (AMD EPYC).", "HSE06 DFPT permittivity and Born charges with their ground state (14 atoms, 30 k-points, further k-points of its own for the field's response, spin-polarised): 4.5 min on 16 vCPUs (AMD EPYC).", "Together these used 4.9 vCPU-hours."]}}